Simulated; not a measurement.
{"formula": "CuAu6Zn2", "space_group": "P4_2/mnm", "property": "orbital make-up of the electronic states", "method": {"name": "r²SCAN, with Löwdin's projections of the states", "program": "our DFT code", "known_error": "In our tests on 61 crystals, our DFT code and VASP agreed within 0.05 eV on a centre and 1 point on a share nine times in ten, but another choice of orbitals often changes a share by 10 to 60% of itself, and typically moves a centre by 0.1 eV, or by 0.3 for an early metal's d and 0.7 for a metal's p."}, "notes": ["Our DFT code projects the states on free atoms' orbitals, made orthogonal by Löwdin's method, and our own script averages over energy, so counts and shares are approximate.", "A shell's centre is the mean energy of the middle 80% of its filled states, over all its element's atoms, and its marks are the means around their 10% and 90% points. Its count includes its share of the bonds, so a formally empty shell has one too.", "In our tests against measurement (in arXiv:1505.05245 and arXiv:2007.11150), r²SCAN put the d states of Zn and Cd 1.6 to 3.2 eV too high.", "Energies are from the Fermi level, and states are counted down to −12 eV, or −17 for Zn 3d. A shell may have gaps between its marks, so its centre is a mean and needn't be a level. Weight in a distant band can pull a mark far out, and the centre too.", "Densities of states are of both spins, and are converged to about 5%, except beside narrow peaks and in dips. Those at the Fermi level are averaged over about 0.1 eV, so beside a steep edge they take in its tail.", "These states are calculated without spin–orbit coupling, which would split Au 5d."], "caution": "Some of these results are doubtful; see the notes after them.", "structure": {"cell": {"a": 8.313, "c": 4.173}, "sites": [["Cu", "2a", 0, 0, 0], ["Au", "4f", 0.3621, 0.3621, 0], ["Au", "8i", 0.0147, 0.3225, 0], ["Zn", "4g", 0.3141, 0.6859, 0]], "relaxed_in": "r²SCAN", "starting_structure": "a calculated one from the Alexandria database"}, "values": {"filled_shells": {"Cu 3d": {"electrons_per_atom": 9.8, "centre_eV": -2.57, "lower_mark_eV": -4.6, "upper_mark_eV": -1.8}, "Au 5d": {"electrons_per_atom": 9.8, "centre_eV": -4.71, "lower_mark_eV": -6.6, "upper_mark_eV": -2.8}, "Zn 3d": {"electrons_per_atom": 10.0, "centre_eV": -7.74, "lower_mark_eV": -8.0, "upper_mark_eV": -6.6}}, "states_at_the_fermi_level_per_eV_per_atom": 0.27, "mean_states_per_eV_per_atom_in_ranges_from_the_fermi_level": {"−1.5 to 0 eV": 0.3, "−0.3 to 0 eV": 0.31, "0 to 0.3 eV": 0.25, "0 to 1.5 eV": 0.24}, "shares_at_the_fermi_level_percent": {"Au 5d": 18, "Cu 3d": 4, "the rest": 77}, "states_at_the_fermi_level_per_eV_per_atom_of_its_element": {"Cu 3d": 0.11, "Au 5d": 0.074, "Zn 3d": 0.006}}, "ground_state": {"method": "r²SCAN", "program": "our DFT code", "energy_above_hull_meV_per_atom": 2, "magnetic_order": "none"}, "notes_on_the_results": {"notes": ["Within 1.5 eV of the Fermi level the density of states, per eV and atom and averaged over about 0.1 eV, is highest (0.41) at the lower end of that range. Within 1.5 eV of the Fermi level it is lowest (0.20) at +0.85 eV.", "The rest of the states lies in shells that aren't named, such as most elements' outer s, or in no orbital, as between the atoms. At the Fermi level it is so large that the named shells are a poor description. Most metals' empty p shells aren't projected on, so their neighbours' counts and shares take in part of that weight."]}, "run_times": {"this_property": ["Our DFT code, r²SCAN single point with density of states (18 atoms, 225 k-points, 1,024-point k-mesh for the density of states): 40 s on 16 vCPUs (AMD EPYC)."]}}